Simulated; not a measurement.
{"formula": "Y3Ni8Al", "space_group": "R3m", "property": "Bader charges", "method": {"name": "r²SCAN, with Bader's analysis of the density", "program": "our DFT code", "known_error": "In our tests on over 100 crystals, our DFT code's and VASP's mean charges of an element differed by 0.01 e in the median, and by about 0.3 e at most, in perchlorates, where our DFT code's match a calculation with all the electrons."}, "notes": ["Sites are numbered by element in the order of the structure's list, and are given only where an element's atoms differ by 0.05 e or more.", "A Bader charge is not an oxidation state: in a salt it's usually smaller, and in an alloy it also counts how the atoms share the space.", "Our own script averages the atoms' charges, and gives any maximum of the density on a bond between two like atoms of a non-metal or metalloid to those atoms.", "Electrons between the atoms, as in an electride, count as an atom's unless the density has a maximum there."], "structure": {"cell": {"a": 4.951, "c": 24.247}, "sites": [["Y", "3a", 0, 0, 0], ["Y", "3a", 0, 0, 0.128], ["Y", "3a", 0, 0, 0.5122], ["Ni", "3a", 0, 0, 0.3161], ["Ni", "3a", 0, 0, 0.8164], ["Ni", "9b", 0.1684, 0.8316, 0.398], ["Ni", "9b", 0.1676, 0.8324, 0.902], ["Al", "3a", 0, 0, 0.6357]], "relaxed_in": "r²SCAN", "starting_structure": "a calculated one from the Alexandria database"}, "values": {"mean_charges_e": {"Y": 1.52, "Ni": -0.66, "Al": 0.71}, "charges_of_unlike_sites_e": {"Ni1": -0.56, "Ni2": -0.72, "Ni3": -0.7, "Ni4": -0.63}, "mean_basin_volumes_Å3": {"Y": 14.0, "Ni": 14.6, "Al": 13.0}}, "ground_state": {"method": "r²SCAN", "program": "our DFT code", "energy_above_hull_meV_per_atom": 55, "magnetic_order": "none"}, "run_times": {"this_property": ["Our DFT code, r²SCAN single point with Bader charges (12 atoms, 500 k-points): 88 s on 4 vCPUs (Intel Xeon)."]}}